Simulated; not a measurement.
{"formula": "PaCo3P", "space_group": "I4mm", "property": "Bader charges", "method": {"name": "r²SCAN, with Bader's analysis of the density", "program": "our DFT code", "known_error": "In our tests on over 100 crystals, our DFT code's and VASP's mean charges of an element differed by 0.01 e in the median, and by about 0.3 e at most, in perchlorates, where our DFT code's match a calculation with all the electrons."}, "notes": ["Sites are numbered by element in the order of the structure's list, and are given only where an element's atoms differ by 0.05 e or more.", "A Bader charge is not an oxidation state: in a salt it's usually smaller, and in an alloy it also counts how the atoms share the space.", "Our own script averages the atoms' charges, and gives any maximum of the density on a bond between two like atoms of a non-metal or metalloid to those atoms.", "Electrons between the atoms, as in an electride, count as an atom's unless the density has a maximum there.", "The values leave out spin–orbit coupling.", "The remaining notes are on the crystal's structure and ground state.", "Few compounds of Pa have been made, so a missing competing phase is likelier than usual.", "r²SCAN puts the magnetic metals Cr, Fe and Co too low in energy beside many of their compounds, so one that has been made can seem unstable, most of all where that element is among its competing phases.", "DFT can miss strong correlation in the 5f bands of protactinium, so the real states at the Fermi level may be quite different."], "values": {"mean_charges_e": {"Pa": 1.68, "Co": -0.32, "P": -0.73}, "charges_of_unlike_sites_e": {"Co1": -0.53, "Co2": -0.21}, "mean_basin_volumes_Å3": {"Pa": 18.3, "Co": 11.8, "P": 13.8}}, "structure": {"cell": {"a": 3.748, "c": 9.618}, "sites": [["Pa", "2a", 0, 0, 0], ["Co", "2a", 0, 0, 0.4151], ["Co", "4b", 0, 0.5, 0.2594], ["P", "2a", 0, 0, 0.6423]], "relaxed_in": "r²SCAN", "starting_structure": "a calculated one from the Alexandria database"}, "ground_state": {"method": "r²SCAN", "program": "our DFT code", "energy_above_hull_meV_per_atom": 101, "magnetic_order": "none"}, "run_times": {"this_property": ["Our DFT code, r²SCAN single point with Bader charges (5 atoms, 1,568 k-points): 72 s on 4 vCPUs (Intel Xeon)."]}}